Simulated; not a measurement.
{"title": "CH₂F₂ breaking its C–F bond, on bare monoclinic HfO₂(001)", "sort": "an etchant's dissociation", "process": "chemical etching, by neutral molecules or atoms in a vacuum, with no ions, light or solvent", "equation": "the surface + CH₂F₂(g) → CH₂F (on 1 Hf and 1 O) + F (on 2 Hf), with the surface's Hf87–O92 formed, and Hf85–O92 parted", "notation": "A star marks an atom that is bound to the rest of the solid, a dot a dangling bond, and (g) one molecule or atom in the gas.", "surface": "bare monoclinic HfO₂(001).", "molecules": ["CH₂F₂, difluoromethane"], "series": [{"series": "A molecule breaks one of its bonds on a bare surface (the surface: bare monoclinic HfO₂(001))", "what_changes": "the etchant", "here": "CH₂F₂"}, {"series": "A molecule breaks one of its bonds on a bare surface (the etchant: CH₂F₂)", "what_changes": "the surface and its site", "here": "bare monoclinic HfO₂(001)"}], "method": {"slab": "The slab was cut from the bulk crystal, with 4 trilayers, of which the lowest is held. Its back is bare and relaxed. For this record DFT relaxed all but the 24 held atoms of the slab's 96 (Hf₃₂O₆₄), in a periodic cell of 10.18 by 10.37 Å at 90° (1.06 nm²) that is 25 Å high.", "dft": "Plane-wave PAW DFT, with a cutoff of 570 eV (around which the plane waves fade out), the Γ point alone, Gaussian smearing of 0.01 eV and a dipole correction. Each gas is one molecule in a box, at the same cutoff. Structures were converged on r²SCAN+rVV10's own forces, to 0.03 eV/Å unless a doubt says otherwise, by our optimiser, in which a learned potential only chooses the next point. Each energy is then a single point with a search for lower electronic states, magnetic ones included. The values in HSE06-D3(BJ), rev-vdW-DF2, RPBE and ωB97M-V are such single points on r²SCAN+rVV10's structures, and not those methods' own minima or saddles. RPBE has no dispersion term, so can put a state that dispersion binds, as it does a large adsorbed molecule, far too high.", "search": "Paths were searched with the potential PET-MAD (PET-MAD-S 1.6, learned from r²SCAN without spin), with D3(BJ) added. From 9 choices of reacting atoms it relaxed 112 poses with the bonds half made, tried to climb from 22 of them to saddles, and drove the bonds from 10 other starts, and found 10 paths, repeats included. 3 of the lowest paths were then tried in DFT. Each saddle has a negative curvature in DFT, and was followed down on both sides. A lower path, or another reaction altogether, may exist. Any barrier between the gas and the path's start wasn't searched for in DFT. Beside those counts, a second search from 40 new starts, with another learned potential, offered DFT no further path. The lowest product was sought from poses of the whole gas, and then by 657 relaxations in another learned potential, with the fragments set down at random sites or as in like cases' products. DFT relaxed 5 of the forms that those searches gave. The times that are listed leave out those searches' runs on the potentials. ", "zero_point_terms": "They are harmonic, from the vibrations of 13 atoms at and around the reacting bonds, with all the others held.", "warnings": "The optimiser's points go through the program's interface for dynamics, which can warn of a trajectory's energy whenever the search jumps to an unrelated structure. A real change of electronic state at a given structure shows against its single point, and is then listed as a doubt."}, "known_errors": ["This sort of step hasn't been checked against measurements. Where 17 saddles from the same search were set against experiments, mostly for small molecules on silicon and metals, r²SCAN+rVV10's energy from the gas was off by 0.38 eV on average (70% of their mean size), and too low in 16.", "In a random 44 steps with a whole barrier, a harder search from another seed moved that by a mean 0.04 eV (3%), and lowered no highest saddle by over 0.05 eV, but in two it found only a barrier 0.3 or 0.5 eV (5 or 48%) higher. Of eight with a partial or stray path, it lowered one by 1.05 eV (75% of those barriers' mean). Of 11 with no barrier, it gave a saddle in one. ", "Energies are electronic ones, extrapolated to no smearing, with no zero-point, thermal or entropy terms and no spin–orbit coupling. They hold for this slab and coverage, and the slab's size wasn't varied for this case.", "The usual search tries only some starts, at nearby pairs of sites, so for a dissociation it can miss a much easier route, such as an attack from another side or by a farther atom."], "doubts": ["Some of these results are doubtful; see the notes after them."], "reacting_bonds": {"mechanism_searched": "One C–F bond parts. The halves were drawn towards open atoms of the surface, but are free to end anywhere, or to part further.", "site_and_mechanism": "with F drawn to Hf and C to O", "bonds_to_break": ["F100–C97"], "pairs_that_the_search_drew_together": ["Hf85–F100", "O92–C97"]}, "outcome": "Two saddles were found on the path. By intermediate 2, before the gas splits, the slab's own bonds have changed (Hf87–O92 formed, and Hf85–O92 parted). That is one of the two moves that lead to a lower form of the slab, though in r²SCAN+rVV10 it costs 0.1 to 0.2 eV by itself. The highest saddle comes before the splitting's own, which lies at -0.44 eV in r²SCAN+rVV10. At saddle 2 O92–C97 is 2.02 Å and the angle O92–C97–F100 is 168°, so O92 attacks from behind the bond. ", "values": [{"quantity": "barrier", "definition": "The energy of saddle 2 less that of intermediate 2. It's the path's largest rise from a minimum to a later saddle. In intermediate 2 the slab's own bonds have already changed (Hf87–O92 formed, and Hf85–O92 parted), so this value leaves out the way there. The lowest state found without it lies at -0.83 eV in r²SCAN+rVV10, against -1.12 eV.", "eV": {"r²SCAN+rVV10": 0.68, "HSE06-D3(BJ)": 0.89, "rev-vdW-DF2": 0.73, "RPBE": 1.15, "ωB97M-V": 0.83}, "agreement": "The slab's 4 methods with dispersion span 0.21 eV, or 31% of r²SCAN+rVV10's value.", "zero_point_term_to_add_eV": {"r²SCAN+rVV10": -0.03}}, {"quantity": "saddle's energy from the gas", "definition": "The energy of saddle 1 less that of the reactants apart. It's negative where the saddle lies below the gas's level. Each method takes its own largest such value, among the sound states that it calculated, so in HSE06-D3(BJ), rev-vdW-DF2, RPBE and ωB97M-V it's from the reactants apart to saddle 2.", "eV": {"r²SCAN+rVV10": -0.31, "HSE06-D3(BJ)": -0.1, "rev-vdW-DF2": -0.07, "RPBE": 1.0, "ωB97M-V": -0.22}, "agreement": "The slab's 4 methods with dispersion agree on the sign, and span 0.24 eV, or 77% of r²SCAN+rVV10's value. RPBE, without dispersion, has the opposite sign to r²SCAN+rVV10.", "zero_point_term_to_add_eV": {"r²SCAN+rVV10": 0.02}}, {"quantity": "reverse barrier", "definition": "The energy of saddle 1 less that of the path's end. It's the largest such rise on the way back from the path's end. Each method takes its own largest such value, among the sound states that it calculated, so in HSE06-D3(BJ), rev-vdW-DF2, RPBE and ωB97M-V it's from the path's end to saddle 2.", "eV": {"r²SCAN+rVV10": 3.33, "HSE06-D3(BJ)": 3.35, "rev-vdW-DF2": 3.05, "RPBE": 3.12, "ωB97M-V": 3.41}, "agreement": "The slab's 4 methods with dispersion span 0.36 eV, or 11% of r²SCAN+rVV10's value.", "zero_point_term_to_add_eV": {"r²SCAN+rVV10": -0.03}}, {"quantity": "adsorption energy", "definition": "The energy of intermediate 2 less that of the reactants apart. It's negative where the gas binds, before it reacts. Only places near the reacting sites were searched. In intermediate 2 the slab's own bonds have already changed (Hf87–O92 formed, and Hf85–O92 parted), so this value includes that change. The lowest state found without it lies at -0.83 eV in r²SCAN+rVV10, against -1.12 eV.", "eV": {"r²SCAN+rVV10": -1.12, "HSE06-D3(BJ)": -0.99, "rev-vdW-DF2": -0.8, "RPBE": -0.15, "ωB97M-V": -1.05}, "agreement": "The slab's 4 methods with dispersion agree on the sign, and span 0.32 eV, or 29% of r²SCAN+rVV10's value. RPBE, without dispersion, has the same sign as r²SCAN+rVV10.", "zero_point_term_to_add_eV": {"r²SCAN+rVV10": 0.05}}, {"quantity": "reaction energy", "definition": "The energy of the path's end less that of the reactants apart. It's negative where the step releases energy. The product is the minimum in which this path ends, and may not be the lowest.", "eV": {"r²SCAN+rVV10": -3.64, "HSE06-D3(BJ)": -3.45, "rev-vdW-DF2": -3.12, "RPBE": -2.13, "ωB97M-V": -3.62}, "agreement": "The slab's 4 methods with dispersion agree on the sign, and span 0.52 eV, or 14% of r²SCAN+rVV10's value. RPBE, without dispersion, has the same sign as r²SCAN+rVV10.", "zero_point_term_to_add_eV": {"r²SCAN+rVV10": 0.05}}], "rate_constants": {"about": "log₁₀ of rates in s⁻¹ over one saddle at one site, by harmonic transition-state theory. Each takes its method's energies, and r²SCAN+rVV10's quantum vibrations of the atoms that the zero-point terms cover, with those under 50 cm⁻¹ raised to that. The spread is that of the methods with dispersion. It isn't the whole error, since tunnelling, other paths, anharmonic motion and the other atoms' entropy are left out. None is given where a barrier is too low for the theory, or from a molecule that the method binds by under 3kT. They haven't been checked against measurements, and aren't rates of growth or etching. The splitting's own saddle (saddle 2) can be slower to cross than the highest one, above all at high temperatures.", "tables": [{"of": "From the gas over saddle 1. It's for a free site and an ideal gas at 1 Torr, and holds while adsorbed molecules mostly desorb again. None is given where they would mostly fill the site. In HSE06-D3(BJ), rev-vdW-DF2, RPBE and ωB97M-V another of the path's rises is larger, so there the step can be slower than this.", "rates": [{"celsius": 250, "log10_per_second": {"r²SCAN+rVV10": 4.6, "HSE06-D3(BJ)": 3.5, "rev-vdW-DF2": 2.8, "RPBE": -2.3, "ωB97M-V": 4.3}, "spread_in_decades": 1.8}, {"celsius": 600, "log10_per_second": {"r²SCAN+rVV10": 3.8, "HSE06-D3(BJ)": 3.2, "rev-vdW-DF2": 2.8, "RPBE": -0.3, "ωB97M-V": 3.6}, "spread_in_decades": 1.0}]}, {"of": "From intermediate 2 over saddle 2. The molecule can desorb instead, so this doesn't rank gases by how readily they react.", "rates": [{"celsius": 25, "log10_per_second": {"r²SCAN+rVV10": 0.7, "HSE06-D3(BJ)": -2.9, "rev-vdW-DF2": -0.1, "RPBE": -7.2, "ωB97M-V": -1.8}, "spread_in_decades": 3.6}, {"celsius": 250, "log10_per_second": {"r²SCAN+rVV10": 5.4, "HSE06-D3(BJ)": 3.4, "rev-vdW-DF2": 5.0, "RPBE": null, "ωB97M-V": 4.0}, "spread_in_decades": 2.0}, {"celsius": 600, "log10_per_second": {"r²SCAN+rVV10": 8.0, "HSE06-D3(BJ)": 6.7, "rev-vdW-DF2": 7.7, "RPBE": null, "ωB97M-V": 7.1}, "spread_in_decades": 1.3}]}, {"of": "Backwards from the path's end over saddle 1. In HSE06-D3(BJ), rev-vdW-DF2, RPBE and ωB97M-V another of the path's rises is larger, so there the step can be slower than this.", "rates": [{"celsius": 25, "log10_per_second": {"r²SCAN+rVV10": -41.9, "HSE06-D3(BJ)": -40.6, "rev-vdW-DF2": -36.3, "RPBE": -28.5, "ωB97M-V": -42.2}, "spread_in_decades": 5.9}, {"celsius": 250, "log10_per_second": {"r²SCAN+rVV10": -17.7, "HSE06-D3(BJ)": -16.9, "rev-vdW-DF2": -14.5, "RPBE": -10.0, "ωB97M-V": -17.8}, "spread_in_decades": 3.3}, {"celsius": 600, "log10_per_second": {"r²SCAN+rVV10": -4.8, "HSE06-D3(BJ)": -4.3, "rev-vdW-DF2": -2.9, "RPBE": -0.2, "ωB97M-V": -4.9}, "spread_in_decades": 2.0}]}]}, "notes": ["Where two minima follow each other on the path, the saddle between them wasn't located. They can differ in conformation or in bonding.", "No saddle was located between intermediate 1 and intermediate 2. But a chain of 14 DFT points joins them, in steps of at most 0.45 Å for an atom and 0.15 Å for a bond, and in r²SCAN+rVV10 its top lies at -0.98 eV, against -0.31 eV for saddle 1.", "A separate search over sites and conformers found no product of this equation alone that lies more than 0.1 eV below this path's."], "states": {"about": "All of these are r²SCAN+rVV10's, unless a key names another method. An atom's number is its place in the cell, and a bonded neighbour is any atom within about 1.3 times the sum of the covalent radii, which at a saddle can be a mere contact. Energies count from the surface before the step, with any arriving gas far away. An imaginary wavenumber is from DFT's curvature along a direction that the optimiser's model gave, so its size is a lower limit. Stiff vibrations are the harmonic ones above 1300 cm⁻¹, of the atoms around the reacting bonds alone. A slab's gap and edges are those of the whole thin slab at its k-points, surface states and underside included, so they aren't the material's own. Where a molecule has no bound empty level, its LUMO is a state of its box. The dipole is the whole cell's, and is positive where its positive end is on top.", "in_order": [{"state": "the surface before the step", "is": "a minimum", "bonded_neighbours_Å": {"Hf85": "O77 1.95, O93 1.98, O74 2.06, O92 2.08, O69 2.26", "O92": "Hf84 1.99, Hf85 2.08"}, "bader_charges_e": {"Hf85": 2.65, "O92": -1.32}, "gap_eV": {"r²SCAN+rVV10": 4.24, "HSE06-D3(BJ)": 5.33}, "band_edges_from_the_vacuum_eV": {"r²SCAN+rVV10": {"highest_filled": -7.39, "lowest_empty": -3.15}, "HSE06-D3(BJ)": {"highest_filled": -8.09, "lowest_empty": -2.75}}, "dipole_e_Å": 0.0}, {"state": "the arriving gas", "is": "a molecule of CH₂F₂", "lengths_Å": {"F100–C97": 1.36}, "stiff_vibrations_per_cm": [1451, 1527, 3032, 3103], "bonded_neighbours_Å": {"C97": "H99 1.09, H98 1.09, F100 1.36, F101 1.36", "F100": "C97 1.36"}, "bader_charges_e": {"C97": 1.25, "F100": -0.67}, "homo_lumo_gap_eV": {"r²SCAN+rVV10": 8.46, "HSE06-D3(BJ)": 9.2}}, {"state": "the adsorbed complex", "is": "a minimum off the path, the lowest that was found with the gas whole and the slab unchanged, which may lie at another site", "energy_eV": -0.83, "lengths_Å": {"F100–C97": 1.44, "F100–Hf85": 2.35, "F100–Hf82": 2.71}, "stiff_vibrations_per_cm": [1422, 1484, 3097, 3206], "bonded_neighbours_Å": {"Hf82": "O80 2.01, O90 2.01, O94 2.06, O74 2.12, O66 2.18, O70 2.53, F100 2.71", "Hf85": "O77 1.97, O93 2.01, O74 2.06, O92 2.09, O69 2.27, F100 2.35", "C97": "H99 1.08, H98 1.09, F101 1.33, F100 1.44", "F100": "C97 1.44, Hf85 2.35, Hf82 2.71"}, "bader_charges_e": {"Hf82": 2.69, "Hf85": 2.69, "C97": 1.13, "F100": -0.7, "sum over the atoms from the gas": -0.01}, "gap_eV": {"r²SCAN+rVV10": 4.26, "HSE06-D3(BJ)": 5.36}, "dipole_e_Å": 0.28, "other_bonds_since_the_reactants": "Hf82–F100 formed"}, {"state": "the path's start", "is": "a minimum", "energy_eV": -0.8, "lengths_Å": {"F100–C97": 1.33, "Hf85–F100": 3.87, "O92–C97": 3.04}, "other_bonds_since_the_reactants": "Hf85–F101 formed"}, {"state": "saddle 1", "is": "a saddle", "energy_eV": -0.31, "lengths_Å": {"F100–C97": 1.33, "Hf85–F100": 4.25, "O92–C97": 3.07}, "imaginary_wavenumber_per_cm": 136, "stiff_vibrations_per_cm": [1407, 1543, 3060, 3169], "bonded_neighbours_Å": {"Hf85": "O93 1.93, O77 1.94, O74 2.04, O69 2.18, F101 2.24", "O92": "Hf84 1.92", "C97": "H98 1.09, H99 1.09, F100 1.33, F101 1.46", "F100": "C97 1.33"}, "bader_charges_e": {"Hf85": 2.66, "O92": -1.33, "C97": 1.08, "F100": -0.67, "sum over the atoms from the gas": 0.0}, "gap_eV": {"r²SCAN+rVV10": 4.2, "HSE06-D3(BJ)": 5.3}, "dipole_e_Å": 0.17, "other_bonds_since_the_reactants": "Hf85–F101 formed, and Hf85–O92 parted"}, {"state": "intermediate 1", "is": "a minimum", "energy_eV": -1.0, "lengths_Å": {"F100–C97": 1.32, "Hf85–F100": 4.36, "O92–C97": 3.14}, "other_bonds_since_the_reactants": "Hf85–F101 and Hf87–O92 formed, and Hf85–O92 parted"}, {"state": "intermediate 2", "is": "a minimum", "energy_eV": -1.12, "lengths_Å": {"F100–C97": 1.34, "Hf85–F100": 3.12, "O92–C97": 2.94}, "stiff_vibrations_per_cm": [1407, 1510, 3077, 3193], "bonded_neighbours_Å": {"Hf85": "O93 1.90, O77 1.94, O74 2.02, O69 2.06, F101 2.23", "O92": "Hf84 1.94, Hf87 2.04", "C97": "H98 1.09, H99 1.09, F100 1.34, F101 1.46", "F100": "C97 1.34"}, "bader_charges_e": {"Hf85": 2.63, "O92": -1.29, "C97": 1.06, "F100": -0.68, "sum over the atoms from the gas": 0.01}, "gap_eV": {"r²SCAN+rVV10": 4.21, "HSE06-D3(BJ)": 5.3}, "dipole_e_Å": 0.36, "other_bonds_since_the_reactants": "Hf85–F101 and Hf87–O92 formed, and Hf85–O92 parted"}, {"state": "saddle 2", "is": "a saddle", "energy_eV": -0.44, "lengths_Å": {"F100–C97": 1.68, "Hf85–F100": 2.17, "O92–C97": 2.02}, "imaginary_wavenumber_per_cm": 526, "stiff_vibrations_per_cm": [1465, 3066, 3308], "bonded_neighbours_Å": {"Hf85": "O93 1.91, O77 1.95, O74 2.06, O69 2.12, F100 2.17, F101 2.48", "O92": "Hf84 2.01, Hf87 2.06", "C97": "H98 1.08, H99 1.08, F101 1.39, F100 1.68", "F100": "C97 1.68, Hf85 2.17"}, "bader_charges_e": {"Hf85": 2.66, "O92": -1.23, "C97": 0.81, "F100": -0.64, "sum over the atoms from the gas": -0.14}, "gap_eV": {"r²SCAN+rVV10": 4.25, "HSE06-D3(BJ)": 5.34}, "dipole_e_Å": 0.09, "other_bonds_since_the_reactants": "Hf84–F101, Hf85–F101 and Hf87–O92 formed, and Hf85–O92 parted"}, {"state": "the path's end", "is": "a minimum", "energy_eV": -3.64, "lengths_Å": {"F100–C97": 3.71, "Hf85–F100": 2.07, "O92–C97": 1.32}, "stiff_vibrations_per_cm": [1394, 1520, 3057, 3157], "bonded_neighbours_Å": {"Hf85": "O93 1.91, O77 2.01, O74 2.13, O69 2.15, F100 2.07, F101 2.19", "O92": "C97 1.32, Hf84 2.14, Hf87 2.35", "C97": "H99 1.09, H98 1.09, O92 1.32, F101 1.53", "F100": "Hf85 2.07, Hf82 2.18"}, "bader_charges_e": {"Hf85": 2.7, "O92": -1.32, "C97": 1.08, "F100": -0.77, "sum over the atoms from the gas": -0.18}, "gap_eV": {"r²SCAN+rVV10": 4.2, "HSE06-D3(BJ)": 5.3}, "dipole_e_Å": 0.19, "other_bonds_since_the_reactants": "Hf82–F100, Hf85–F101 and Hf87–O92 formed, and Hf85–O92 parted"}]}, "structures": {"about": "Positions in Å of the reacting groups and the atoms that hold them, with the vacuum along +z. The minima and saddles are r²SCAN+rVV10's. The slab is periodic in its plane, so two bonded atoms may be printed a cell apart.", "the path's start": "O69 2.85 1.21 13.35; O74 3.16 -1.29 13.94; O77 5.22 1.52 14.29; Hf82 1.59 -2.37 14.86; Hf84 6.70 -2.39 14.81; Hf85 3.95 0.24 15.08; Hf87 -1.13 0.25 15.04; O92 5.55 -1.02 15.65; O93 2.75 1.59 15.93; C97 3.63 -1.76 17.88; H98 2.88 -2.45 18.26; H99 4.52 -2.20 17.45; F100 3.94 -0.84 18.79; F101 2.99 -1.05 16.81", "saddle 1": "O69 2.84 1.23 13.38; O74 3.17 -1.25 14.05; O77 5.18 1.60 14.33; Hf82 1.51 -2.29 14.88; Hf84 6.88 -2.48 14.74; Hf85 3.89 0.36 15.08; Hf87 -1.38 0.26 15.09; O92 6.33 -0.88 15.65; O93 2.68 1.58 15.94; C97 4.37 -1.66 17.88; H98 3.89 -2.64 17.83; H99 5.40 -1.59 17.53; F100 4.20 -1.08 19.07; F101 3.61 -0.85 16.94", "saddle 2": "O69 2.71 1.33 13.38; O74 3.16 -1.18 14.04; O77 5.07 1.54 14.42; Hf82 1.61 -2.38 14.80; Hf84 7.09 -2.59 14.74; Hf85 3.57 0.52 15.14; Hf87 -1.27 0.13 15.12; O92 7.60 -1.15 16.06; O93 2.42 1.76 16.02; C97 5.86 -0.46 16.83; H98 5.98 -1.05 17.72; H99 6.38 0.46 16.61; F100 4.37 0.25 17.14; F101 5.28 -1.17 15.77", "the path's end": "O69 2.71 1.30 13.39; O74 3.18 -1.20 13.82; O77 5.10 1.53 14.35; Hf82 1.63 -2.26 14.92; Hf84 7.04 -2.71 14.67; Hf85 3.62 0.42 15.12; Hf87 -1.29 0.22 15.05; O92 7.17 -1.06 16.02; O93 2.56 1.74 16.01; C97 6.46 -0.70 17.08; H98 6.02 -1.52 17.64; H99 6.92 0.09 17.67; F100 2.86 -1.11 16.30; F101 5.20 0.03 16.60"}, "notes_on_the_results": {"doubts": ["At saddle 1 none of the step's own bonds is clearly forming or breaking: each is either well beyond a bond's length or little changed by the unstable mode, in which O92 moves most. So it's either a very loose saddle or that of another motion on the way, such as a group's turning. Values that rest on it are this path's, and a better path may lie lower."]}, "run_times": ["search for the step's paths with the learned potential PET-MAD and D3(BJ) (101 atoms): 2,467 s on 16 vCPUs (AMD EPYC).", "starts for a second search with the learned potential PET-MAD and D3(BJ) (101 atoms): 219 s on 8 vCPUs (AMD EPYC).", "searches for saddles and their ends with a learned potential, and not DFT (101 atoms): 49 s on one shared H100.", "r²SCAN+rVV10 relaxation, with the learned potential PET-MAD choosing the steps, 10 runs (96 to 101 atoms): 45 to 99 s each on 16 vCPUs (AMD EPYC, AMD EPYC 9755, Intel Xeon 6975P-C, Intel Xeon Platinum 8488C).", "r²SCAN+rVV10 single point, with a search for lower electronic states, 19 runs (96 to 101 atoms): 77 to 221 s each on 16 vCPUs (AMD EPYC, AMD EPYC 9755, Intel Xeon).", "r²SCAN+rVV10 relaxation of a molecule in the DFT code, with the learned potential PET-MAD choosing the steps (5 atoms): 29 s on 8 vCPUs (AMD EPYC).", "r²SCAN+rVV10 single point of a molecule in the DFT code, with a search for lower electronic states (5 atoms): 26 s on 8 vCPUs (AMD EPYC).", "r²SCAN+rVV10 search for saddles and their ends in the DFT code, with the learned potential PET-MAD choosing the steps (101 atoms): 698 s on 16 vCPUs (AMD EPYC).", "rev-vdW-DF2 single point, with a search for lower electronic states, 2 runs (96 to 101 atoms): 56 to 82 s each on 16 vCPUs (AMD EPYC, AMD EPYC 9755).", "RPBE single point, with a search for lower electronic states, 2 runs (96 to 101 atoms): 45 to 48 s each on 16 vCPUs (Intel Xeon, Intel Xeon 6975P-C).", "HSE06-D3(BJ) single point, with a search for lower electronic states (101 atoms): 26 s on one H100.", "ωB97M-V single point, with a search for lower electronic states (101 atoms): 59 s on one H100.", "rev-vdW-DF2 single point of a molecule in the DFT code, with a search for lower electronic states (5 atoms): 11 s on 8 vCPUs (AMD EPYC).", "RPBE single point of a molecule in the DFT code, with a search for lower electronic states (5 atoms): 7 s on 8 vCPUs (AMD EPYC).", "HSE06-D3(BJ) single point of a molecule in the DFT code, with a search for lower electronic states (5 atoms): 12 s on 8 vCPUs (AMD EPYC).", "ωB97M-V single point of a molecule in the DFT code, with a search for lower electronic states (5 atoms): 35 s on 8 vCPUs (AMD EPYC).", "HSE06-D3(BJ) single point, with a search for lower electronic states (96 atoms): 21 s on one H200.", "ωB97M-V single point, with a search for lower electronic states (96 atoms): 39 s on one H200.", "rev-vdW-DF2 single points on 3 structures in the DFT code, with a search for lower electronic states (101 atoms): 132 s on 16 vCPUs (AMD EPYC).", "RPBE single points on 3 structures in the DFT code, with a search for lower electronic states (101 atoms): 122 s on 16 vCPUs (AMD EPYC).", "HSE06-D3(BJ) single points on 3 structures in the DFT code, with a search for lower electronic states (101 atoms): 48 s on one H200.", "ωB97M-V single points on 3 structures in the DFT code, with a search for lower electronic states (101 atoms): 113 s on one H200.", "r²SCAN+rVV10 force constants by finite differences in the DFT code, 10 runs (96 to 101 atoms): 575 to 2,386 s each on 16 vCPUs (AMD EPYC, AMD EPYC 9755, Intel Xeon, Intel Xeon 6975P-C).", "r²SCAN+rVV10 force constants by finite differences in the DFT code (5 atoms): 101 s on 8 vCPUs (AMD EPYC).", "r²SCAN+rVV10 search for a saddle and its ends in the DFT code, with the learned potential PET-MAD choosing the steps, 2 runs (101 atoms): 800 to 854 s each on 16 vCPUs (AMD EPYC 9755).", "r²SCAN+rVV10 chain of points between two minima in the DFT code, with the learned potential PET-MAD choosing the steps, 3 runs (101 atoms): 415 to 3,475 s each on 16 vCPUs (AMD EPYC 9755).", "rev-vdW-DF2 single points on 5 structures in the DFT code, with a search for lower electronic states (101 atoms): 486 s on 16 vCPUs (AMD EPYC 9755).", "RPBE single points on 5 structures in the DFT code, with a search for lower electronic states (101 atoms): 372 s on 16 vCPUs (AMD EPYC 9755).", "HSE06-D3(BJ) single points on 5 structures in the DFT code, with a search for lower electronic states (101 atoms): 98 s on one H100.", "ωB97M-V single points on 5 structures in the DFT code, with a search for lower electronic states (101 atoms): 230 s on one H100."]}